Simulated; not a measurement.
{"material": "amorphous Nb₀.₉Al₀.₁O₂.₄ on 4H-SiC", "family": "amorphous insulators on GaN and silicon carbide", "design": {"channel": "4H-SiC", "host": "Nb", "guest": "Al", "share": 0.1, "nitrogen": 0}, "what": "one periodic stack of amorphous Nb₀.₉Al₀.₁O₂.₄ and 4H-SiC(0001), with two interfaces", "formula": "Al3Nb25C120H24O79Si120", "method": "Quenched from the melt with the learned potential PET-MAD, and partly relaxed in r²SCAN with the channel's inner planes held. The barriers use this stack's line-up, HSE06 edges for the channel, and dielectric-dependent PBE0 edges for the vibrating glass. The channel is two mirrored halves, whose backs are capped with hydrogen and face each other across a gap.", "check_against_measurements": {"summary": "Barriers for holes were compared with 18 photoemission values from three groups, mostly of simple oxides on GaN. A change of insulator within one group's values was 0.63 eV off, against 1.03 eV for predicting no change, but among the metal oxides alone it was hardly better than predicting no change. Barriers for electrons failed the same check (1.6 eV off, no better than no change), and oxynitrides, the interface's own dipole and the other properties are unchecked.", "properties": {"barrier for holes": {"bar": "missed, with an error in a change of 0.63 eV, where 0.5 was allowed and predicting no change gives 1.03", "least_change_taken_as_resolved": "0.65 eV"}}, "failed": {"barrier for electrons": "an error in a change of 1.63 eV, against a bar of 0.50 and 1.60 for predicting no change"}}, "known_limit": "Against 12 measured cases on GaN and SiC, ten of this method's conduction edges were within about 0.8 eV, as often high as low. MgO's was about 3 eV too low, and that of an oxide of Al and Ti 1.5 eV too high. So a change in the barrier for electrons between insulators was no better than predicting none.", "caveats": ["By our own rule, a cell is partly crystallised if its cations' strongest Bragg peak is over half a perfect crystal's. Glassy ones have 0.15 to 0.4 of it, and some lie between.", "The hybrid's gaps of these glasses can miss those of real films by about 2 eV either way. Silica's is 9.9 eV against a measured 8.9 (Afanas'ev and Stesmans, 2000), and MgO's barriers on GaN are 2.3 eV for holes and 0.1 for electrons, against a measured 1.2 and 2.8 (Supardan and colleagues, 2019)."], "quench_ps": 13.8, "partly_crystallised": false, "strongest_bragg_peak_of_the_cations": 0.252, "barriers_ev": {"electrons": -0.606, "holes": 2.819}, "r2scan_gap_at_one_k_point_ev": 1.283, "largest_force_left_ev_angstrom": 0.165, "structure_from_learned_potential": {"lattice_angstrom": [[9.228, 5.328, 0.0], [-9.228, 5.328, 0.0], [0.0, 0.0, 49.558]], "sites_fractional": [["Si", 0.0054, 0.5029, 0.5534], ["Si", 0.1694, 0.8406, 0.5538], ["Si", 0.9981, 0.9985, 0.5513], ["Si", 0.1669, 0.3339, 0.5544], ["Si", 0.3337, 0.6691, 0.5536], ["Si", 0.3362, 0.1707, 0.5511], ["Si", 0.5007, 0.5013, 0.5532], ["Si", 0.6623, 0.8341, 0.5531], ["Si", 0.4934, 0.0017, 0.5554], ["Si", 0.6683, 0.3393, 0.5548], ["Si", 0.8347, 0.6705, 0.5524], ["Si", 0.8401, 0.165, 0.5566], ["C", 0.1689, 0.6717, 0.5409], ["C", 0.3331, 0.0027, 0.5393], ["C", 0.1661, 0.1688, 0.5403], ["C", 0.3332, 0.5007, 0.5412], ["C", 0.4975, 0.8364, 0.5408], ["C", 0.5039, 0.3376, 0.5399], ["C", 0.6667, 0.6686, 0.5403], ["C", 0.8309, 0.999, 0.5404], ["C", 0.6695, 0.169, 0.5441], ["C", 0.8364, 0.5027, 0.5413], ["C", 0.0008, 0.8335, 0.5401], ["C", 0.0009, 0.3333, 0.5411], ["Si", 0.1673, 0.6679, 0.5026], ["Si", 0.3334, 0.9999, 0.5021], ["Si", 0.1665, 0.1675, 0.5022], ["Si", 0.3329, 0.4998, 0.5027], ["Si", 0.4992, 0.8341, 0.5027], ["Si", 0.5012, 0.3342, 0.5021], ["Si", 0.6665, 0.6671, 0.5023], ["Si", 0.8324, 0.0001, 0.5024], ["Si", 0.6674, 0.1671, 0.5039], ["Si", 0.8337, 0.5001, 0.5027], ["Si", 0.0003, 0.8331, 0.5021], ["Si", 0.9998, 0.3328, 0.5029], ["C", 0.1667, 0.5, 0.4896], ["C", 0.3333, 0.8333, 0.4896], ["C", 0.1667, 1.0, 0.4896], ["C", 0.3333, 0.3333, 0.4896], ["C", 0.5, 0.6667, 0.4896], ["C", 0.5, 0.1667, 0.4896], ["C", 0.6667, 0.5, 0.4896], ["C", 0.8333, 0.8333, 0.4896], ["C", 0.6667, 1.0, 0.4896], ["C", 0.8333, 0.3333, 0.4896], ["C", 0.0, 0.6667, 0.4896], ["C", 0.0, 0.1667, 0.4896], ["Si", 0.1667, 0.5, 0.4514], ["Si", 0.3333, 0.8333, 0.4514], ["Si", 0.1667, 1.0, 0.4514], ["Si", 0.3333, 0.3333, 0.4514], ["Si", 0.5, 0.6667, 0.4514], ["Si", 0.5, 0.1667, 0.4514], ["Si", 0.6667, 0.5, 0.4514], ["Si", 0.8333, 0.8333, 0.4514], ["Si", 0.6667, 1.0, 0.4514], ["Si", 0.8333, 0.3333, 0.4514], ["Si", 0.0, 0.6667, 0.4514], ["Si", 0.0, 0.1667, 0.4514], ["C", 0.1667, 0.6667, 0.4386], ["C", 0.3333, 0.0, 0.4386], ["C", 0.1667, 0.1667, 0.4386], ["C", 0.3333, 0.5, 0.4386], ["C", 0.5, 0.8333, 0.4386], ["C", 0.5, 0.3333, 0.4386], ["C", 0.6667, 0.6667, 0.4386], ["C", 0.8333, 0.0, 0.4386], ["C", 0.6667, 0.1667, 0.4386], ["C", 0.8333, 0.5, 0.4386], ["C", 0.0, 0.8333, 0.4386], ["C", 0.0, 0.3333, 0.4386], ["Si", 0.1667, 0.6667, 0.4005], ["Si", 0.3333, 0.0, 0.4005], ["Si", 0.1667, 0.1667, 0.4005], ["Si", 0.3333, 0.5, 0.4005], ["Si", 0.5, 0.8333, 0.4005], ["Si", 0.5, 0.3333, 0.4005], ["Si", 0.6667, 0.6667, 0.4005], ["Si", 0.8333, 0.0, 0.4005], ["Si", 0.6667, 0.1667, 0.4005], ["Si", 0.8333, 0.5, 0.4005], ["Si", 0.0, 0.8333, 0.4005], ["Si", 0.0, 0.3333, 0.4005], ["C", 1.0, 0.5, 0.388], ["C", 0.1667, 0.8333, 0.388], ["C", 0.0, 0.0, 0.388], ["C", 0.1667, 0.3333, 0.388], ["C", 0.3333, 0.6667, 0.388], ["C", 0.3333, 0.1667, 0.388], ["C", 0.5, 0.5, 0.388], ["C", 0.6667, 0.8333, 0.388], ["C", 0.5, 1.0, 0.388], ["C", 0.6667, 0.3333, 0.388], ["C", 0.8333, 0.6667, 0.388], ["C", 0.8333, 0.1667, 0.388], ["Si", 1.0, 0.5, 0.3497], ["Si", 0.1667, 0.8333, 0.3497], ["Si", 0.0, 0.0, 0.3497], ["Si", 0.1667, 0.3333, 0.3497], ["Si", 0.3333, 0.6667, 0.3497], ["Si", 0.3333, 0.1667, 0.3497], ["Si", 0.5, 0.5, 0.3497], ["Si", 0.6667, 0.8333, 0.3497], ["Si", 0.5, 1.0, 0.3497], ["Si", 0.6667, 0.3333, 0.3497], ["Si", 0.8333, 0.6667, 0.3497], ["Si", 0.8333, 0.1667, 0.3497], ["C", 0.1667, 0.6667, 0.337], ["C", 0.3333, 0.0, 0.337], ["C", 0.1667, 0.1667, 0.337], ["C", 0.3333, 0.5, 0.337], ["C", 0.5, 0.8333, 0.337], ["C", 0.5, 0.3333, 0.337], ["C", 0.6667, 0.6667, 0.337], ["C", 0.8333, 0.0, 0.337], ["C", 0.6667, 0.1667, 0.337], ["C", 0.8333, 0.5, 0.337], ["C", 0.0, 0.8333, 0.337], ["C", 0.0, 0.3333, 0.337], ["H", 0.1667, 0.6667, 0.3154], ["H", 0.3333, 0.0, 0.3154], ["H", 0.1667, 0.1667, 0.3154], ["H", 0.3333, 0.5, 0.3154], ["H", 0.5, 0.8333, 0.3154], ["H", 0.5, 0.3333, 0.3154], ["H", 0.6667, 0.6667, 0.3154], ["H", 0.8333, 0.0, 0.3154], ["H", 0.6667, 0.1667, 0.3154], ["H", 0.8333, 0.5, 0.3154], ["H", 0.0, 0.8333, 0.3154], ["H", 0.0, 0.3333, 0.3154], ["Si", 0.0016, 0.5015, 0.999], ["Si", 0.1675, 0.8365, 0.0005], ["Si", 0.9941, 0.0027, 0.9994], ["Si", 0.167, 0.3358, 0.9993], ["Si", 0.3328, 0.6687, 0.0006], ["Si", 0.3365, 0.1716, 0.9999], ["Si", 0.5003, 0.5047, 0.002], ["Si", 0.6635, 0.8332, 0.0007], ["Si", 0.4981, 0.997, 0.999], ["Si", 0.6655, 0.3353, 0.0015], ["Si", 0.8274, 0.6686, 0.9981], ["Si", 0.8306, 0.1664, 0.9999], ["C", 0.1664, 0.6693, 0.0128], ["C", 0.3343, 0.0031, 0.0124], ["C", 0.1663, 0.1677, 0.0115], ["C", 0.3317, 0.5019, 0.0133], ["C", 0.4981, 0.8332, 0.0132], ["C", 0.4998, 0.3365, 0.0137], ["C", 0.6671, 0.67, 0.0137], ["C", 0.8292, 0.0001, 0.0134], ["C", 0.6638, 0.1664, 0.0124], ["C", 0.8345, 0.5039, 0.0114], ["C", 0.9977, 0.8347, 0.0112], ["C", 0.9985, 0.3334, 0.0125], ["Si", 0.1666, 0.667, 0.0507], ["Si", 0.3338, 0.0006, 0.0506], ["Si", 0.1664, 0.1668, 0.0502], ["Si", 0.3328, 0.5004, 0.051], ["Si", 0.4997, 0.8333, 0.0509], ["Si", 0.4997, 0.3336, 0.0512], ["Si", 0.6672, 0.6676, 0.0511], ["Si", 0.8326, 0.0, 0.0509], ["Si", 0.6661, 0.1662, 0.0505], ["Si", 0.834, 0.5012, 0.0502], ["Si", 0.9992, 0.8334, 0.0501], ["Si", 0.9997, 0.3332, 0.0504], ["C", 0.1667, 0.5, 0.0634], ["C", 0.3333, 0.8333, 0.0634], ["C", 0.1667, 1.0, 0.0634], ["C", 0.3333, 0.3333, 0.0634], ["C", 0.5, 0.6667, 0.0634], ["C", 0.5, 0.1667, 0.0634], ["C", 0.6667, 0.5, 0.0634], ["C", 0.8333, 0.8333, 0.0634], ["C", 0.6667, 1.0, 0.0634], ["C", 0.8333, 0.3333, 0.0634], ["C", 0.0, 0.6667, 0.0634], ["C", 0.0, 0.1667, 0.0634], ["Si", 0.1667, 0.5, 0.1016], ["Si", 0.3333, 0.8333, 0.1016], ["Si", 0.1667, 1.0, 0.1016], ["Si", 0.3333, 0.3333, 0.1016], ["Si", 0.5, 0.6667, 0.1016], ["Si", 0.5, 0.1667, 0.1016], ["Si", 0.6667, 0.5, 0.1016], ["Si", 0.8333, 0.8333, 0.1016], ["Si", 0.6667, 1.0, 0.1016], ["Si", 0.8333, 0.3333, 0.1016], ["Si", 0.0, 0.6667, 0.1016], ["Si", 0.0, 0.1667, 0.1016], ["C", 0.1667, 0.6667, 0.1143], ["C", 0.3333, 0.0, 0.1143], ["C", 0.1667, 0.1667, 0.1143], ["C", 0.3333, 0.5, 0.1143], ["C", 0.5, 0.8333, 0.1143], ["C", 0.5, 0.3333, 0.1143], ["C", 0.6667, 0.6667, 0.1143], ["C", 0.8333, 0.0, 0.1143], ["C", 0.6667, 0.1667, 0.1143], ["C", 0.8333, 0.5, 0.1143], ["C", 0.0, 0.8333, 0.1143], ["C", 0.0, 0.3333, 0.1143], ["Si", 0.1667, 0.6667, 0.1524], ["Si", 0.3333, 0.0, 0.1524], ["Si", 0.1667, 0.1667, 0.1524], ["Si", 0.3333, 0.5, 0.1524], ["Si", 0.5, 0.8333, 0.1524], ["Si", 0.5, 0.3333, 0.1524], ["Si", 0.6667, 0.6667, 0.1524], ["Si", 0.8333, 0.0, 0.1524], ["Si", 0.6667, 0.1667, 0.1524], ["Si", 0.8333, 0.5, 0.1524], ["Si", 0.0, 0.8333, 0.1524], ["Si", 0.0, 0.3333, 0.1524], ["C", 1.0, 0.5, 0.165], ["C", 0.1667, 0.8333, 0.165], ["C", 0.0, 0.0, 0.165], ["C", 0.1667, 0.3333, 0.165], ["C", 0.3333, 0.6667, 0.165], ["C", 0.3333, 0.1667, 0.165], ["C", 0.5, 0.5, 0.165], ["C", 0.6667, 0.8333, 0.165], ["C", 0.5, 1.0, 0.165], ["C", 0.6667, 0.3333, 0.165], ["C", 0.8333, 0.6667, 0.165], ["C", 0.8333, 0.1667, 0.165], ["Si", 1.0, 0.5, 0.2032], ["Si", 0.1667, 0.8333, 0.2032], ["Si", 0.0, 0.0, 0.2032], ["Si", 0.1667, 0.3333, 0.2032], ["Si", 0.3333, 0.6667, 0.2032], ["Si", 0.3333, 0.1667, 0.2032], ["Si", 0.5, 0.5, 0.2032], ["Si", 0.6667, 0.8333, 0.2032], ["Si", 0.5, 1.0, 0.2032], ["Si", 0.6667, 0.3333, 0.2032], ["Si", 0.8333, 0.6667, 0.2032], ["Si", 0.8333, 0.1667, 0.2032], ["C", 0.1667, 0.6667, 0.216], ["C", 0.3333, 0.0, 0.216], ["C", 0.1667, 0.1667, 0.216], ["C", 0.3333, 0.5, 0.216], ["C", 0.5, 0.8333, 0.216], ["C", 0.5, 0.3333, 0.216], ["C", 0.6667, 0.6667, 0.216], ["C", 0.8333, 0.0, 0.216], ["C", 0.6667, 0.1667, 0.216], ["C", 0.8333, 0.5, 0.216], ["C", 0.0, 0.8333, 0.216], ["C", 0.0, 0.3333, 0.216], ["H", 0.1667, 0.6667, 0.2375], ["H", 0.3333, 0.0, 0.2375], ["H", 0.1667, 0.1667, 0.2375], ["H", 0.3333, 0.5, 0.2375], ["H", 0.5, 0.8333, 0.2375], ["H", 0.5, 0.3333, 0.2375], ["H", 0.6667, 0.6667, 0.2375], ["H", 0.8333, 0.0, 0.2375], ["H", 0.6667, 0.1667, 0.2375], ["H", 0.8333, 0.5, 0.2375], ["H", 0.0, 0.8333, 0.2375], ["H", 0.0, 0.3333, 0.2375], ["O", 0.9829, 0.0886, 0.7655], ["O", 0.884, 0.4313, 0.8827], ["O", 0.4211, 0.1267, 0.6827], ["Nb", 0.5058, 0.7329, 0.6157], ["O", 0.7973, 0.888, 0.8099], ["O", 0.5117, 0.5082, 0.5865], ["O", 0.9603, 0.2011, 0.6832], ["O", 0.0461, 0.6992, 0.9168], ["O", 0.6131, 0.6535, 0.6293], ["O", 0.5577, 0.525, 0.7431], ["O", 0.8433, 0.6099, 0.7235], ["Nb", 0.3111, 0.0309, 0.6096], ["O", 0.3236, 0.5875, 0.6331], ["O", 0.0336, 0.5109, 0.6399], ["Nb", 0.5553, 0.1305, 0.7622], ["O", 0.541, 0.0596, 0.8692], ["Al", 0.4892, 0.5268, 0.7105], ["Nb", 0.0651, 0.5679, 0.8941], ["O", 0.3452, 0.1778, 0.5836], ["O", 0.7305, 0.1276, 0.7745], ["O", 0.1763, 0.0949, 0.6243], ["O", 0.7844, 0.6347, 0.7861], ["Nb", 0.4963, 0.1902, 0.8339], ["O", 0.958, 0.1558, 0.9166], ["O", 0.5504, 0.8935, 0.6368], ["Nb", 0.3182, 0.1597, 0.7077], ["O", 0.1626, 0.331, 0.5883], ["O", 0.1589, 0.5059, 0.9165], ["O", 0.9077, 0.0092, 0.6427], ["Nb", 0.2117, 0.9028, 0.9311], ["O", 0.0261, 0.5084, 0.9667], ["O", 0.0267, 0.7775, 0.818], ["Nb", 0.8122, 0.5963, 0.6794], ["O", 0.5031, 0.6825, 0.9274], ["O", 0.5095, 0.5182, 0.9694], ["Nb", 0.1467, 0.4895, 0.6139], ["O", 0.4211, 0.2918, 0.8251], ["O", 0.6436, 0.2307, 0.9195], ["Nb", 0.9377, 0.0061, 0.6803], ["O", 0.5455, 0.9696, 0.6895], ["Al", 0.4874, 0.8239, 0.9461], ["O", 0.3975, 0.1407, 0.7406], ["O", 0.6384, 0.8246, 0.5858], ["O", 0.7126, 0.5955, 0.8428], ["O", 0.4913, 0.1653, 0.6299], ["O", 0.8261, 0.6706, 0.5865], ["Nb", 0.8339, 0.7394, 0.8186], ["O", 0.7967, 0.8321, 0.9202], ["O", 0.6796, 0.3369, 0.7554], ["O", 0.3302, 0.6589, 0.5871], ["O", 0.3773, 0.0898, 0.9205], ["O", 0.8725, 0.1545, 0.5886], ["Nb", 0.8478, 0.0344, 0.9403], ["O", 0.6538, 0.3348, 0.9685], ["O", 0.9688, 0.0099, 0.9673], ["Nb", 0.1432, 0.8491, 0.8506], ["O", 0.7333, 0.1986, 0.6523], ["O", 0.1548, 0.6804, 0.8624], ["O", 0.494, 0.1119, 0.7973], ["O", 0.7677, 0.9215, 0.6994], ["Nb", 0.9141, 0.3265, 0.6619], ["Nb", 0.6811, 0.534, 0.6084], ["Nb", 0.7164, 0.4476, 0.8659], ["O", 0.4645, 0.6782, 0.7113], ["O", 0.7617, 0.5274, 0.6422], ["O", 0.1143, 0.0523, 0.6994], ["O", 0.0285, 0.5079, 0.586], ["O", 0.0476, 0.297, 0.6333], ["O", 0.3297, 0.6673, 0.9666], ["Nb", 0.5819, 0.874, 0.7169], ["O", 0.1781, 0.3567, 0.9669], ["Al", 0.1728, 0.5012, 0.9521], ["O", 0.6281, 0.5496, 0.6886], ["Nb", 0.5316, 0.0407, 0.9049], ["O", 0.5372, 0.3137, 0.8739], ["O", 0.7996, 0.669, 0.9655], ["Nb", 0.0201, 0.1237, 0.6123], ["O", 0.1825, 0.8487, 0.9672], ["O", 0.3539, 0.3474, 0.7058], ["O", 0.8227, 0.1538, 0.9671], ["O", 0.3605, 0.1883, 0.967], ["Nb", 0.7249, 0.5306, 0.752], ["Nb", 0.6337, 0.6369, 0.9404], ["O", 0.065, 0.9426, 0.9279], ["O", 0.1757, 0.8669, 0.5867], ["Nb", 0.5193, 0.2749, 0.9405], ["O", 0.9139, 0.7941, 0.6764], ["O", 0.6434, 0.9702, 0.923], ["O", 0.7946, 0.615, 0.8948], ["O", 0.6716, 0.3759, 0.5877], ["O", 0.3082, 0.9987, 0.8386], ["O", 0.4604, 0.9969, 0.5874], ["O", 0.7081, 0.3365, 0.8359], ["O", 0.6929, 0.8664, 0.7496], ["O", 0.5579, 0.4463, 0.924], ["O", 0.9451, 0.8465, 0.86], ["Nb", 0.9341, 0.8088, 0.8986], ["Nb", 0.5003, 0.0333, 0.6539], ["O", 0.6473, 0.8248, 0.9672], ["O", 0.1598, 0.908, 0.8868], ["O", 0.3639, 0.8473, 0.9191], ["O", 0.9957, 0.9949, 0.5841], ["O", 0.8833, 0.4552, 0.6843], ["Nb", 0.8059, 0.9992, 0.7759], ["O", 0.3126, 0.912, 0.6418], ["O", 0.5059, 0.9569, 0.7432], ["O", 0.4896, 0.972, 0.9665]]}, "structure_after_r2scan": {"lattice_angstrom": [[9.228, 5.328, 0.0], [-9.228, 5.328, 0.0], [0.0, 0.0, 49.558]], "sites_fractional": [["Si", 0.006, 0.5003, 0.5533], ["Si", 0.1694, 0.8383, 0.5529], ["Si", 0.9981, 0.9958, 0.5507], ["Si", 0.1674, 0.3315, 0.5537], ["Si", 0.3342, 0.6667, 0.5533], ["Si", 0.3368, 0.1688, 0.5509], ["Si", 0.5018, 0.5001, 0.5528], ["Si", 0.6632, 0.8319, 0.5524], ["Si", 0.4938, 0.9991, 0.5545], ["Si", 0.6682, 0.3365, 0.554], ["Si", 0.8349, 0.668, 0.5518], ["Si", 0.8409, 0.1626, 0.5561], ["C", 0.169, 0.6695, 0.5409], ["C", 0.3336, 0.0014, 0.539], ["C", 0.1667, 0.1664, 0.5401], ["C", 0.3339, 0.499, 0.541], ["C", 0.4981, 0.8344, 0.5406], ["C", 0.5035, 0.3358, 0.5397], ["C", 0.6674, 0.6669, 0.54], ["C", 0.8312, 0.9971, 0.5401], ["C", 0.6698, 0.1667, 0.5439], ["C", 0.8372, 0.5005, 0.5411], ["C", 0.0008, 0.8312, 0.5396], ["C", 0.0012, 0.3316, 0.5409], ["Si", 0.1674, 0.6676, 0.5025], ["Si", 0.3334, 0.9998, 0.5018], ["Si", 0.1666, 0.1671, 0.502], ["Si", 0.3332, 0.4995, 0.5025], ["Si", 0.4992, 0.8337, 0.5025], ["Si", 0.501, 0.334, 0.502], ["Si", 0.6667, 0.6667, 0.5021], ["Si", 0.8323, 0.9997, 0.5022], ["Si", 0.6676, 0.1666, 0.5036], ["Si", 0.834, 0.4997, 0.5025], ["Si", 0.0001, 0.8325, 0.5018], ["Si", 0.9998, 0.3325, 0.5027], ["C", 0.1667, 0.5, 0.4896], ["C", 0.3333, 0.8333, 0.4896], ["C", 0.1667, 1.0, 0.4896], ["C", 0.3333, 0.3333, 0.4896], ["C", 0.5, 0.6667, 0.4896], ["C", 0.5, 0.1667, 0.4896], ["C", 0.6667, 0.5, 0.4896], ["C", 0.8333, 0.8333, 0.4896], ["C", 0.6667, 1.0, 0.4896], ["C", 0.8333, 0.3333, 0.4896], ["C", 0.0, 0.6667, 0.4896], ["C", 0.0, 0.1667, 0.4896], ["Si", 0.1667, 0.5, 0.4514], ["Si", 0.3333, 0.8333, 0.4514], ["Si", 0.1667, 1.0, 0.4514], ["Si", 0.3333, 0.3333, 0.4514], ["Si", 0.5, 0.6667, 0.4514], ["Si", 0.5, 0.1667, 0.4514], ["Si", 0.6667, 0.5, 0.4514], ["Si", 0.8333, 0.8333, 0.4514], ["Si", 0.6667, 1.0, 0.4514], ["Si", 0.8333, 0.3333, 0.4514], ["Si", 0.0, 0.6667, 0.4514], ["Si", 0.0, 0.1667, 0.4514], ["C", 0.1667, 0.6667, 0.4386], ["C", 0.3333, 0.0, 0.4386], ["C", 0.1667, 0.1667, 0.4386], ["C", 0.3333, 0.5, 0.4386], ["C", 0.5, 0.8333, 0.4386], ["C", 0.5, 0.3333, 0.4386], ["C", 0.6667, 0.6667, 0.4386], ["C", 0.8333, 0.0, 0.4386], ["C", 0.6667, 0.1667, 0.4386], ["C", 0.8333, 0.5, 0.4386], ["C", 0.0, 0.8333, 0.4386], ["C", 0.0, 0.3333, 0.4386], ["Si", 0.1667, 0.6667, 0.4005], ["Si", 0.3333, 0.0, 0.4005], ["Si", 0.1667, 0.1667, 0.4005], ["Si", 0.3333, 0.5, 0.4005], ["Si", 0.5, 0.8333, 0.4005], ["Si", 0.5, 0.3333, 0.4005], ["Si", 0.6667, 0.6667, 0.4005], ["Si", 0.8333, 0.0, 0.4005], ["Si", 0.6667, 0.1667, 0.4005], ["Si", 0.8333, 0.5, 0.4005], ["Si", 0.0, 0.8333, 0.4005], ["Si", 0.0, 0.3333, 0.4005], ["C", 1.0, 0.5, 0.388], ["C", 0.1667, 0.8333, 0.388], ["C", 0.0, 0.0, 0.388], ["C", 0.1667, 0.3333, 0.388], ["C", 0.3333, 0.6667, 0.388], ["C", 0.3333, 0.1667, 0.388], ["C", 0.5, 0.5, 0.388], ["C", 0.6667, 0.8333, 0.388], ["C", 0.5, 1.0, 0.388], ["C", 0.6667, 0.3333, 0.388], ["C", 0.8333, 0.6667, 0.388], ["C", 0.8333, 0.1667, 0.388], ["Si", 1.0, 0.5, 0.3497], ["Si", 0.1667, 0.8333, 0.3497], ["Si", 0.0, 0.0, 0.3497], ["Si", 0.1667, 0.3333, 0.3497], ["Si", 0.3333, 0.6667, 0.3497], ["Si", 0.3333, 0.1667, 0.3497], ["Si", 0.5, 0.5, 0.3497], ["Si", 0.6667, 0.8333, 0.3497], ["Si", 0.5, 1.0, 0.3497], ["Si", 0.6667, 0.3333, 0.3497], ["Si", 0.8333, 0.6667, 0.3497], ["Si", 0.8333, 0.1667, 0.3497], ["C", 0.1667, 0.6667, 0.337], ["C", 0.3333, 0.0, 0.337], ["C", 0.1667, 0.1667, 0.337], ["C", 0.3333, 0.5, 0.337], ["C", 0.5, 0.8333, 0.337], ["C", 0.5, 0.3333, 0.337], ["C", 0.6667, 0.6667, 0.337], ["C", 0.8333, 0.0, 0.337], ["C", 0.6667, 0.1667, 0.337], ["C", 0.8333, 0.5, 0.337], ["C", 0.0, 0.8333, 0.337], ["C", 0.0, 0.3333, 0.337], ["H", 0.1667, 0.6667, 0.3154], ["H", 0.3333, 0.0, 0.3154], ["H", 0.1667, 0.1667, 0.3154], ["H", 0.3333, 0.5, 0.3154], ["H", 0.5, 0.8333, 0.3154], ["H", 0.5, 0.3333, 0.3154], ["H", 0.6667, 0.6667, 0.3154], ["H", 0.8333, 0.0, 0.3154], ["H", 0.6667, 0.1667, 0.3154], ["H", 0.8333, 0.5, 0.3154], ["H", 0.0, 0.8333, 0.3154], ["H", 0.0, 0.3333, 0.3154], ["Si", 0.0002, 0.5008, 0.9994], ["Si", 0.1668, 0.8355, 0.0006], ["Si", 0.995, 0.9993, 0.9992], ["Si", 0.1661, 0.3352, 0.9989], ["Si", 0.3318, 0.6667, 0.0006], ["Si", 0.3374, 0.1697, 0.9992], ["Si", 0.4989, 0.5007, 0.0018], ["Si", 0.6637, 0.8311, 0.0009], ["Si", 0.498, 0.9953, 0.9989], ["Si", 0.6664, 0.3339, 0.0017], ["Si", 0.827, 0.6664, 0.9987], ["Si", 0.8323, 0.1658, 0.9999], ["C", 0.1662, 0.6684, 0.0127], ["C", 0.3345, 0.0018, 0.0121], ["C", 0.1667, 0.1667, 0.0107], ["C", 0.3316, 0.5002, 0.013], ["C", 0.4982, 0.8317, 0.0129], ["C", 0.4997, 0.334, 0.0134], ["C", 0.6653, 0.6672, 0.0136], ["C", 0.8305, 0.9989, 0.0129], ["C", 0.6646, 0.1648, 0.012], ["C", 0.8338, 0.5023, 0.0118], ["C", 0.9974, 0.8328, 0.0114], ["C", 0.9983, 0.3327, 0.0124], ["Si", 0.1666, 0.6669, 0.0508], ["Si", 0.3339, 0.0005, 0.0505], ["Si", 0.1667, 0.1666, 0.05], ["Si", 0.3328, 0.5001, 0.0509], ["Si", 0.4995, 0.8328, 0.0509], ["Si", 0.4995, 0.3331, 0.0512], ["Si", 0.6667, 0.6669, 0.0512], ["Si", 0.8328, 0.9998, 0.0508], ["Si", 0.6662, 0.1658, 0.0505], ["Si", 0.8338, 0.5008, 0.0504], ["Si", 0.9991, 0.833, 0.0503], ["Si", 0.9996, 0.333, 0.0505], ["C", 0.1667, 0.5, 0.0634], ["C", 0.3333, 0.8333, 0.0634], ["C", 0.1667, 1.0, 0.0634], ["C", 0.3333, 0.3333, 0.0634], ["C", 0.5, 0.6667, 0.0634], ["C", 0.5, 0.1667, 0.0634], ["C", 0.6667, 0.5, 0.0634], ["C", 0.8333, 0.8333, 0.0634], ["C", 0.6667, 1.0, 0.0634], ["C", 0.8333, 0.3333, 0.0634], ["C", 0.0, 0.6667, 0.0634], ["C", 0.0, 0.1667, 0.0634], ["Si", 0.1667, 0.5, 0.1016], ["Si", 0.3333, 0.8333, 0.1016], ["Si", 0.1667, 1.0, 0.1016], ["Si", 0.3333, 0.3333, 0.1016], ["Si", 0.5, 0.6667, 0.1016], ["Si", 0.5, 0.1667, 0.1016], ["Si", 0.6667, 0.5, 0.1016], ["Si", 0.8333, 0.8333, 0.1016], ["Si", 0.6667, 1.0, 0.1016], ["Si", 0.8333, 0.3333, 0.1016], ["Si", 0.0, 0.6667, 0.1016], ["Si", 0.0, 0.1667, 0.1016], ["C", 0.1667, 0.6667, 0.1143], ["C", 0.3333, 0.0, 0.1143], ["C", 0.1667, 0.1667, 0.1143], ["C", 0.3333, 0.5, 0.1143], ["C", 0.5, 0.8333, 0.1143], ["C", 0.5, 0.3333, 0.1143], ["C", 0.6667, 0.6667, 0.1143], ["C", 0.8333, 0.0, 0.1143], ["C", 0.6667, 0.1667, 0.1143], ["C", 0.8333, 0.5, 0.1143], ["C", 0.0, 0.8333, 0.1143], ["C", 0.0, 0.3333, 0.1143], ["Si", 0.1667, 0.6667, 0.1524], ["Si", 0.3333, 0.0, 0.1524], ["Si", 0.1667, 0.1667, 0.1524], ["Si", 0.3333, 0.5, 0.1524], ["Si", 0.5, 0.8333, 0.1524], ["Si", 0.5, 0.3333, 0.1524], ["Si", 0.6667, 0.6667, 0.1524], ["Si", 0.8333, 0.0, 0.1524], ["Si", 0.6667, 0.1667, 0.1524], ["Si", 0.8333, 0.5, 0.1524], ["Si", 0.0, 0.8333, 0.1524], ["Si", 0.0, 0.3333, 0.1524], ["C", 1.0, 0.5, 0.165], ["C", 0.1667, 0.8333, 0.165], ["C", 0.0, 0.0, 0.165], ["C", 0.1667, 0.3333, 0.165], ["C", 0.3333, 0.6667, 0.165], ["C", 0.3333, 0.1667, 0.165], ["C", 0.5, 0.5, 0.165], ["C", 0.6667, 0.8333, 0.165], ["C", 0.5, 1.0, 0.165], ["C", 0.6667, 0.3333, 0.165], ["C", 0.8333, 0.6667, 0.165], ["C", 0.8333, 0.1667, 0.165], ["Si", 1.0, 0.5, 0.2032], ["Si", 0.1667, 0.8333, 0.2032], ["Si", 0.0, 0.0, 0.2032], ["Si", 0.1667, 0.3333, 0.2032], ["Si", 0.3333, 0.6667, 0.2032], ["Si", 0.3333, 0.1667, 0.2032], ["Si", 0.5, 0.5, 0.2032], ["Si", 0.6667, 0.8333, 0.2032], ["Si", 0.5, 1.0, 0.2032], ["Si", 0.6667, 0.3333, 0.2032], ["Si", 0.8333, 0.6667, 0.2032], ["Si", 0.8333, 0.1667, 0.2032], ["C", 0.1667, 0.6667, 0.216], ["C", 0.3333, 0.0, 0.216], ["C", 0.1667, 0.1667, 0.216], ["C", 0.3333, 0.5, 0.216], ["C", 0.5, 0.8333, 0.216], ["C", 0.5, 0.3333, 0.216], ["C", 0.6667, 0.6667, 0.216], ["C", 0.8333, 0.0, 0.216], ["C", 0.6667, 0.1667, 0.216], ["C", 0.8333, 0.5, 0.216], ["C", 0.0, 0.8333, 0.216], ["C", 0.0, 0.3333, 0.216], ["H", 0.1667, 0.6667, 0.2375], ["H", 0.3333, 0.0, 0.2375], ["H", 0.1667, 0.1667, 0.2375], ["H", 0.3333, 0.5, 0.2375], ["H", 0.5, 0.8333, 0.2375], ["H", 0.5, 0.3333, 0.2375], ["H", 0.6667, 0.6667, 0.2375], ["H", 0.8333, 0.0, 0.2375], ["H", 0.6667, 0.1667, 0.2375], ["H", 0.8333, 0.5, 0.2375], ["H", 0.0, 0.8333, 0.2375], ["H", 0.0, 0.3333, 0.2375], ["O", 0.9867, 0.0636, 0.7599], ["O", 0.8846, 0.3784, 0.8764], ["O", 0.4286, 0.1132, 0.6821], ["Nb", 0.5085, 0.7187, 0.6145], ["O", 0.8142, 0.8754, 0.8076], ["O", 0.5162, 0.5102, 0.5862], ["O", 0.9684, 0.1857, 0.6826], ["O", 0.0677, 0.7163, 0.9168], ["O", 0.6209, 0.6471, 0.6292], ["O", 0.5735, 0.5103, 0.7418], ["O", 0.8562, 0.6005, 0.7222], ["Nb", 0.3126, 0.0231, 0.6085], ["O", 0.3285, 0.569, 0.6318], ["O", 0.0389, 0.4968, 0.6401], ["Nb", 0.5687, 0.1185, 0.7605], ["O", 0.5507, 0.0498, 0.8699], ["Al", 0.5013, 0.5124, 0.7096], ["Nb", 0.0308, 0.543, 0.8934], ["O", 0.349, 0.1744, 0.5835], ["O", 0.7421, 0.1102, 0.7719], ["O", 0.1775, 0.0896, 0.623], ["O", 0.8077, 0.6279, 0.7842], ["Nb", 0.496, 0.1505, 0.834], ["O", 0.9531, 0.135, 0.916], ["O", 0.5459, 0.8804, 0.6346], ["Nb", 0.3258, 0.1457, 0.7073], ["O", 0.1644, 0.3256, 0.5876], ["O", 0.1342, 0.4979, 0.917], ["O", 0.9084, 0.9948, 0.642], ["Nb", 0.2234, 0.9079, 0.9317], ["O", 0.0198, 0.5083, 0.9669], ["O", 0.0478, 0.7738, 0.8155], ["Nb", 0.8227, 0.5853, 0.6777], ["O", 0.5053, 0.679, 0.9278], ["O", 0.5055, 0.5049, 0.9688], ["Nb", 0.1495, 0.4783, 0.613], ["O", 0.3893, 0.2228, 0.8275], ["O", 0.6536, 0.2293, 0.9203], ["Nb", 0.9452, 0.9925, 0.6794], ["O", 0.5465, 0.9449, 0.6873], ["Al", 0.4878, 0.8187, 0.9468], ["O", 0.4063, 0.1266, 0.7398], ["O", 0.6402, 0.8193, 0.5852], ["O", 0.7343, 0.5758, 0.8396], ["O", 0.4992, 0.154, 0.6287], ["O", 0.8277, 0.6664, 0.5858], ["Nb", 0.8552, 0.731, 0.8171], ["O", 0.8012, 0.7938, 0.9163], ["O", 0.6946, 0.3234, 0.7529], ["O", 0.332, 0.655, 0.5867], ["O", 0.3899, 0.0944, 0.9193], ["O", 0.8749, 0.1498, 0.5881], ["Nb", 0.8482, 0.0269, 0.9416], ["O", 0.6602, 0.3355, 0.9683], ["O", 0.972, 0.9968, 0.9664], ["Nb", 0.1616, 0.8277, 0.8489], ["O", 0.7389, 0.1845, 0.6523], ["O", 0.1394, 0.6491, 0.863], ["O", 0.5051, 0.0984, 0.7953], ["O", 0.7745, 0.9061, 0.6986], ["Nb", 0.9196, 0.3119, 0.6619], ["Nb", 0.6855, 0.5286, 0.6077], ["Nb", 0.7358, 0.4187, 0.86], ["O", 0.4698, 0.6592, 0.7097], ["O", 0.7743, 0.5218, 0.6407], ["O", 0.1244, 0.04, 0.6979], ["O", 0.0294, 0.5004, 0.5861], ["O", 0.0502, 0.2853, 0.6329], ["O", 0.3274, 0.6654, 0.9663], ["Nb", 0.5869, 0.8553, 0.715], ["O", 0.1726, 0.3565, 0.9665], ["Al", 0.1649, 0.5009, 0.9522], ["O", 0.6392, 0.5383, 0.6873], ["Nb", 0.5407, 0.0386, 0.9059], ["O", 0.5561, 0.2982, 0.8704], ["O", 0.7985, 0.6651, 0.9661], ["Nb", 0.0176, 0.1127, 0.6116], ["O", 0.1778, 0.8499, 0.9671], ["O", 0.3649, 0.3337, 0.7047], ["O", 0.8303, 0.1536, 0.9666], ["O", 0.3648, 0.1833, 0.9659], ["Nb", 0.742, 0.519, 0.7508], ["Nb", 0.6347, 0.6322, 0.9414], ["O", 0.0833, 0.9555, 0.9224], ["O", 0.1758, 0.8643, 0.5859], ["Nb", 0.5295, 0.278, 0.9403], ["O", 0.9233, 0.7834, 0.6747], ["O", 0.6476, 0.9615, 0.9234], ["O", 0.8639, 0.5906, 0.8885], ["O", 0.6706, 0.3706, 0.587], ["O", 0.3383, 0.9399, 0.835], ["O", 0.4581, 0.9908, 0.5865], ["O", 0.7067, 0.3065, 0.8295], ["O", 0.6946, 0.8455, 0.7485], ["O", 0.5842, 0.4536, 0.9223], ["O", 0.9574, 0.8311, 0.8583], ["Nb", 0.9573, 0.8035, 0.8967], ["Nb", 0.5005, 0.0199, 0.6526], ["O", 0.6501, 0.8217, 0.967], ["O", 0.1867, 0.9109, 0.8823], ["O", 0.3705, 0.8498, 0.92], ["O", 0.9941, 0.9861, 0.5834], ["O", 0.8869, 0.4406, 0.6837], ["Nb", 0.8154, 0.9806, 0.7735], ["O", 0.3108, 0.9038, 0.6408], ["O", 0.5175, 0.9464, 0.741], ["O", 0.4915, 0.9702, 0.9662]]}, "definitions": "The barrier for holes is the channel's valence edge less the insulator's, and that for electrons is the insulator's conduction edge less the channel's. By our own rule, the glass's valence edge passes over one filled level for every 20 anions, which in oxides usually puts it 0.2 to 0.7 eV under the highest, and with nitrogen can put it further. Its conduction edge passes over up to as many empty levels that are spread over fewer than ten atoms.", "run_times": ["r²SCAN and HSE06 on the channel's crystal (8 atoms): 8 s on 16 vCPUs (Intel Xeon).", "melt, quench and vibrations of the glass with PET-MAD, 6 runs (102 atoms): 1,402 to 2,180 s each on 4 vCPUs (AMD EPYC).", "r²SCAN relaxation of the glass in the DFT code, 6 runs (102 atoms): 174 to 1,583 s each on 16 vCPUs (AMD EPYC, Intel Xeon).", "levels of the glass in the DFT code, once with HSE06 and twice with dielectric-dependent PBE0, 6 runs (102 atoms): 289 to 652 s each on 16 vCPUs (AMD EPYC, Intel Xeon).", "melt and quench of the insulator on the channel with PET-MAD, 10 runs (275 atoms): 995 to 2,035 s each on 16 vCPUs (AMD EPYC).", "r²SCAN relaxation of the stack in the DFT code, 10 runs (371 atoms): 245 to 726 s each on 16 vCPUs (AMD EPYC, Intel Xeon)."]}